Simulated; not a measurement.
{"formula": "Cs3RbZn2F9", "space_group": "P-3m1", "property": "magnetocrystalline anisotropy and orbital moments", "method": {"name": "r²SCAN with spin–orbit coupling, by second variation with a local stand-in for r²SCAN's exchange–correlation kernel in the spins' response", "program": "dft", "known_error": "On 20 ferromagnetic metals in our tests, given their measured structures and orders, it had the measured easy direction for 15 and the anisotropy constant within a factor of two for 10, but another order can reverse its sign."}, "notes": ["These values belong to the calculated collinear order, which may well not be the real one, and another order would have others.", "The finest k-mesh has 1,152 points, with 148 empty bands and a smearing of 0.1 eV.", "An element's sites are numbered as they come in the structure.", "The remaining notes are on the crystal's structure and ground state.", "Without a U, r²SCAN can turn an insulating oxide or halide with moments into a metal.", "r²SCAN can give a metal moments that are too large, or that the real one lacks, and can choose the wrong order."], "caution": "The crystal's structure or ground state is in some doubt; see the notes after the results.", "structure": {"cell": {"a": 6.213, "c": 7.902}, "sites": [["Cs", "1a", 0, 0, 0], ["Cs", "2d", "1/3", "2/3", 0.3331], ["Rb", "1b", 0, 0, 0.5], ["Zn", "2d", "1/3", "2/3", 0.8577], ["F", "3e", 0.5, 0, 0], ["F", "6i", 0.187, 0.813, 0.7151]], "relaxed_in": "r²SCAN", "starting_structure": "a calculated one from the Alexandria database"}, "values": {"anisotropy_constant_MJ_per_m3": null}, "ground_state": {"method": "r²SCAN", "program": "dft", "energy_above_hull_meV_per_atom": 27, "magnetic_order": "ferromagnetic", "kind_of_order_is_decided_in_this_method": false}, "notes_on_the_results": {"notes": ["None of the figures below is given as a value, since it is an oxide or a halide that comes out as a metal, which is often false and then spoils the anisotropy.", "Spin–orbit coupling is added to the collinear state by second variation. In r²SCAN the spin moments within atomic spheres are Zn 0.15, F1 0.08, F2 0.08 μB.", "The spins come out lying in the plane at right angles to c. Along c they cost 0.0013 meV per magnetic atom more, so K = −0.0016 MJ/m³, to within about 0.0016 from the k-points and their smearing.", "Orbital moments within atomic spheres, in second variation, with the spins along c and then along a, and positive where parallel to the atom's spin: Zn 0.013 and 0.012 μB.", "The remaining notes are on the crystal's structure and ground state.", "The magnetic order is undecided, since a rougher run with opposed spins, which are slight within the atomic spheres, ended near or below parallel spins and wasn't followed up.", "The ground state's Fermi level lies about 0.2 eV below a gap of about 5.7 eV, with 1 hole between them for every 15 atoms."]}, "run_times": {"this_property": ["r²SCAN single point with force-theorem magnetic anisotropy, 2 runs (15 atoms, 144 k-points, spin-polarised): 38 s and 92 s (1,152-point k-mesh for the non-self-consistent bands) on 16 vCPUs (Intel Xeon).", "pymatgen, Ewald sums of magnetic dipoles: 1 s on 4 vCPUs (AMD EPYC).", "Together these used 35 vCPU-minutes."]}}